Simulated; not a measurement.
{"material": "amorphous La₀.₇Sc₀.₃O₁.₅ on 4H-SiC", "family": "amorphous insulators on GaN and silicon carbide", "design": {"channel": "4H-SiC", "host": "La", "guest": "Sc", "share": 0.3, "nitrogen": 0}, "what": "one periodic stack of amorphous La₀.₇Sc₀.₃O₁.₅ and 4H-SiC(0001), with two interfaces", "formula": "La25Sc11C120H24O66Si120", "method": "Quenched from the melt with the learned potential PET-MAD, and partly relaxed in r²SCAN with the channel's inner planes held. The barriers use this stack's line-up, HSE06 edges for the channel, and dielectric-dependent PBE0 edges for the vibrating glass. The channel is two mirrored halves, whose backs are capped with hydrogen and face each other across a gap.", "check_against_measurements": {"summary": "Barriers for holes were compared with 18 photoemission values from three groups, mostly of simple oxides on GaN. A change of insulator within one group's values was 0.63 eV off, against 1.03 eV for predicting no change, but among the metal oxides alone it was hardly better than predicting no change. Barriers for electrons failed the same check (1.6 eV off, no better than no change), and oxynitrides, the interface's own dipole and the other properties are unchecked.", "properties": {"barrier for holes": {"bar": "missed, with an error in a change of 0.63 eV, where 0.5 was allowed and predicting no change gives 1.03", "least_change_taken_as_resolved": "0.65 eV"}}, "failed": {"barrier for electrons": "an error in a change of 1.63 eV, against a bar of 0.50 and 1.60 for predicting no change"}}, "known_limit": "Against 12 measured cases on GaN and SiC, ten of this method's conduction edges were within about 0.8 eV, as often high as low. MgO's was about 3 eV too low, and that of an oxide of Al and Ti 1.5 eV too high. So a change in the barrier for electrons between insulators was no better than predicting none.", "caveats": ["By our own rule, a cell is partly crystallised if its cations' strongest Bragg peak is over half a perfect crystal's. Glassy ones have 0.15 to 0.4 of it, and some lie between.", "The hybrid's gaps of these glasses can miss those of real films by about 2 eV either way. Silica's is 9.9 eV against a measured 8.9 (Afanas'ev and Stesmans, 2000), and MgO's barriers on GaN are 2.3 eV for holes and 0.1 for electrons, against a measured 1.2 and 2.8 (Supardan and colleagues, 2019)."], "quench_ps": 13.8, "partly_crystallised": false, "strongest_bragg_peak_of_the_cations": 0.322, "barriers_ev": {"electrons": 0.536, "holes": 1.5}, "r2scan_gap_at_one_k_point_ev": 1.541, "largest_force_left_ev_angstrom": 0.179, "structure_from_learned_potential": {"lattice_angstrom": [[9.228, 5.328, 0.0], [-9.228, 5.328, 0.0], [0.0, 0.0, 45.679]], "sites_fractional": [["Si", 0.9991, 0.4989, 0.6016], ["Si", 0.1674, 0.8317, 0.6023], ["Si", 0.9973, 0.9935, 0.6017], ["Si", 0.1674, 0.3351, 0.601], ["Si", 0.3369, 0.6688, 0.6001], ["Si", 0.3369, 0.1685, 0.6031], ["Si", 0.4992, 0.5042, 0.5996], ["Si", 0.6677, 0.8314, 0.5943], ["Si", 0.5051, 0.0012, 0.6002], ["Si", 0.6683, 0.3344, 0.5998], ["Si", 0.8313, 0.6628, 0.5996], ["Si", 0.8331, 0.1641, 0.6006], ["C", 0.1668, 0.6659, 0.5874], ["C", 0.3349, 1.0, 0.5879], ["C", 0.1666, 0.1646, 0.5884], ["C", 0.3321, 0.5005, 0.5858], ["C", 0.5007, 0.8341, 0.585], ["C", 0.5001, 0.3347, 0.587], ["C", 0.6676, 0.665, 0.5845], ["C", 0.8363, 0.0009, 0.5858], ["C", 0.6688, 0.1671, 0.5861], ["C", 0.8349, 0.4992, 0.5859], ["C", 0.0009, 0.831, 0.587], ["C", 0.9991, 0.3322, 0.587], ["Si", 0.1662, 0.6664, 0.5456], ["Si", 0.3332, 0.0001, 0.5458], ["Si", 0.1668, 0.1661, 0.546], ["Si", 0.3326, 0.4997, 0.5449], ["Si", 0.4998, 0.8334, 0.5441], ["Si", 0.4994, 0.3331, 0.5454], ["Si", 0.6668, 0.6662, 0.5439], ["Si", 0.8343, 0.0005, 0.5445], ["Si", 0.6671, 0.1669, 0.5449], ["Si", 0.8339, 0.4998, 0.5449], ["Si", 0.0007, 0.8332, 0.5454], ["Si", 0.9997, 0.3334, 0.5454], ["C", 0.1667, 0.5, 0.5311], ["C", 0.3333, 0.8333, 0.5311], ["C", 0.1667, 1.0, 0.5311], ["C", 0.3333, 0.3333, 0.5311], ["C", 0.5, 0.6667, 0.5311], ["C", 0.5, 0.1667, 0.5311], ["C", 0.6667, 0.5, 0.5311], ["C", 0.8333, 0.8333, 0.5311], ["C", 0.6667, 1.0, 0.5311], ["C", 0.8333, 0.3333, 0.5311], ["C", 0.0, 0.6667, 0.5311], ["C", 0.0, 0.1667, 0.5311], ["Si", 0.1667, 0.5, 0.4897], ["Si", 0.3333, 0.8333, 0.4897], ["Si", 0.1667, 1.0, 0.4897], ["Si", 0.3333, 0.3333, 0.4897], ["Si", 0.5, 0.6667, 0.4897], ["Si", 0.5, 0.1667, 0.4897], ["Si", 0.6667, 0.5, 0.4897], ["Si", 0.8333, 0.8333, 0.4897], ["Si", 0.6667, 1.0, 0.4897], ["Si", 0.8333, 0.3333, 0.4897], ["Si", 0.0, 0.6667, 0.4897], ["Si", 0.0, 0.1667, 0.4897], ["C", 0.1667, 0.6667, 0.4759], ["C", 0.3333, 0.0, 0.4759], ["C", 0.1667, 0.1667, 0.4759], ["C", 0.3333, 0.5, 0.4759], ["C", 0.5, 0.8333, 0.4759], ["C", 0.5, 0.3333, 0.4759], ["C", 0.6667, 0.6667, 0.4759], ["C", 0.8333, 0.0, 0.4759], ["C", 0.6667, 0.1667, 0.4759], ["C", 0.8333, 0.5, 0.4759], ["C", 0.0, 0.8333, 0.4759], ["C", 0.0, 0.3333, 0.4759], ["Si", 0.1667, 0.6667, 0.4346], ["Si", 0.3333, 0.0, 0.4346], ["Si", 0.1667, 0.1667, 0.4346], ["Si", 0.3333, 0.5, 0.4346], ["Si", 0.5, 0.8333, 0.4346], ["Si", 0.5, 0.3333, 0.4346], ["Si", 0.6667, 0.6667, 0.4346], ["Si", 0.8333, 0.0, 0.4346], ["Si", 0.6667, 0.1667, 0.4346], ["Si", 0.8333, 0.5, 0.4346], ["Si", 0.0, 0.8333, 0.4346], ["Si", 0.0, 0.3333, 0.4346], ["C", 1.0, 0.5, 0.4209], ["C", 0.1667, 0.8333, 0.4209], ["C", 0.0, 0.0, 0.4209], ["C", 0.1667, 0.3333, 0.4209], ["C", 0.3333, 0.6667, 0.4209], ["C", 0.3333, 0.1667, 0.4209], ["C", 0.5, 0.5, 0.4209], ["C", 0.6667, 0.8333, 0.4209], ["C", 0.5, 1.0, 0.4209], ["C", 0.6667, 0.3333, 0.4209], ["C", 0.8333, 0.6667, 0.4209], ["C", 0.8333, 0.1667, 0.4209], ["Si", 1.0, 0.5, 0.3794], ["Si", 0.1667, 0.8333, 0.3794], ["Si", 0.0, 0.0, 0.3794], ["Si", 0.1667, 0.3333, 0.3794], ["Si", 0.3333, 0.6667, 0.3794], ["Si", 0.3333, 0.1667, 0.3794], ["Si", 0.5, 0.5, 0.3794], ["Si", 0.6667, 0.8333, 0.3794], ["Si", 0.5, 1.0, 0.3794], ["Si", 0.6667, 0.3333, 0.3794], ["Si", 0.8333, 0.6667, 0.3794], ["Si", 0.8333, 0.1667, 0.3794], ["C", 0.1667, 0.6667, 0.3656], ["C", 0.3333, 0.0, 0.3656], ["C", 0.1667, 0.1667, 0.3656], ["C", 0.3333, 0.5, 0.3656], ["C", 0.5, 0.8333, 0.3656], ["C", 0.5, 0.3333, 0.3656], ["C", 0.6667, 0.6667, 0.3656], ["C", 0.8333, 0.0, 0.3656], ["C", 0.6667, 0.1667, 0.3656], ["C", 0.8333, 0.5, 0.3656], ["C", 0.0, 0.8333, 0.3656], ["C", 0.0, 0.3333, 0.3656], ["H", 0.1667, 0.6667, 0.3422], ["H", 0.3333, 0.0, 0.3422], ["H", 0.1667, 0.1667, 0.3422], ["H", 0.3333, 0.5, 0.3422], ["H", 0.5, 0.8333, 0.3422], ["H", 0.5, 0.3333, 0.3422], ["H", 0.6667, 0.6667, 0.3422], ["H", 0.8333, 0.0, 0.3422], ["H", 0.6667, 0.1667, 0.3422], ["H", 0.8333, 0.5, 0.3422], ["H", 0.0, 0.8333, 0.3422], ["H", 0.0, 0.3333, 0.3422], ["Si", 0.9984, 0.503, 0.9995], ["Si", 0.1654, 0.8341, 0.999], ["Si", 0.9938, 0.002, 0.0011], ["Si", 0.1631, 0.3332, 0.0011], ["Si", 0.3303, 0.6638, 0.9985], ["Si", 0.3293, 0.1685, 0.9983], ["Si", 0.5026, 0.5019, 0.0005], ["Si", 0.6635, 0.8326, 0.9995], ["Si", 0.499, 0.0003, 0.9981], ["Si", 0.6652, 0.335, 0.9989], ["Si", 0.8313, 0.6684, 0.9993], ["Si", 0.8311, 0.1685, 0.0006], ["C", 0.1655, 0.6672, 0.0134], ["C", 0.3325, 0.002, 0.0126], ["C", 0.1643, 0.1665, 0.0143], ["C", 0.3338, 0.5003, 0.0138], ["C", 0.4966, 0.8326, 0.0129], ["C", 0.498, 0.3329, 0.0134], ["C", 0.6668, 0.6686, 0.0142], ["C", 0.8273, 0.0004, 0.0146], ["C", 0.6638, 0.1678, 0.0134], ["C", 0.8318, 0.5017, 0.0135], ["C", 0.9983, 0.8343, 0.0135], ["C", 0.9974, 0.3362, 0.0142], ["Si", 0.1667, 0.6669, 0.0546], ["Si", 0.3333, 0.0005, 0.0542], ["Si", 0.1668, 0.1671, 0.0552], ["Si", 0.3331, 0.4997, 0.0549], ["Si", 0.4992, 0.8332, 0.0544], ["Si", 0.4995, 0.3328, 0.0547], ["Si", 0.6669, 0.6672, 0.0551], ["Si", 0.8318, 0.9998, 0.0553], ["Si", 0.6657, 0.1667, 0.0547], ["Si", 0.8331, 0.5003, 0.0547], ["Si", 0.9998, 0.8332, 0.0547], ["Si", 0.0001, 0.334, 0.0552], ["C", 0.1667, 0.5, 0.0688], ["C", 0.3333, 0.8333, 0.0688], ["C", 0.1667, 1.0, 0.0688], ["C", 0.3333, 0.3333, 0.0688], ["C", 0.5, 0.6667, 0.0688], ["C", 0.5, 0.1667, 0.0688], ["C", 0.6667, 0.5, 0.0688], ["C", 0.8333, 0.8333, 0.0688], ["C", 0.6667, 1.0, 0.0688], ["C", 0.8333, 0.3333, 0.0688], ["C", 0.0, 0.6667, 0.0688], ["C", 0.0, 0.1667, 0.0688], ["Si", 0.1667, 0.5, 0.1102], ["Si", 0.3333, 0.8333, 0.1102], ["Si", 0.1667, 1.0, 0.1102], ["Si", 0.3333, 0.3333, 0.1102], ["Si", 0.5, 0.6667, 0.1102], ["Si", 0.5, 0.1667, 0.1102], ["Si", 0.6667, 0.5, 0.1102], ["Si", 0.8333, 0.8333, 0.1102], ["Si", 0.6667, 1.0, 0.1102], ["Si", 0.8333, 0.3333, 0.1102], ["Si", 0.0, 0.6667, 0.1102], ["Si", 0.0, 0.1667, 0.1102], ["C", 0.1667, 0.6667, 0.124], ["C", 0.3333, 0.0, 0.124], ["C", 0.1667, 0.1667, 0.124], ["C", 0.3333, 0.5, 0.124], ["C", 0.5, 0.8333, 0.124], ["C", 0.5, 0.3333, 0.124], ["C", 0.6667, 0.6667, 0.124], ["C", 0.8333, 0.0, 0.124], ["C", 0.6667, 0.1667, 0.124], ["C", 0.8333, 0.5, 0.124], ["C", 0.0, 0.8333, 0.124], ["C", 0.0, 0.3333, 0.124], ["Si", 0.1667, 0.6667, 0.1654], ["Si", 0.3333, 0.0, 0.1654], ["Si", 0.1667, 0.1667, 0.1654], ["Si", 0.3333, 0.5, 0.1654], ["Si", 0.5, 0.8333, 0.1654], ["Si", 0.5, 0.3333, 0.1654], ["Si", 0.6667, 0.6667, 0.1654], ["Si", 0.8333, 0.0, 0.1654], ["Si", 0.6667, 0.1667, 0.1654], ["Si", 0.8333, 0.5, 0.1654], ["Si", 0.0, 0.8333, 0.1654], ["Si", 0.0, 0.3333, 0.1654], ["C", 1.0, 0.5, 0.179], ["C", 0.1667, 0.8333, 0.179], ["C", 0.0, 0.0, 0.179], ["C", 0.1667, 0.3333, 0.179], ["C", 0.3333, 0.6667, 0.179], ["C", 0.3333, 0.1667, 0.179], ["C", 0.5, 0.5, 0.179], ["C", 0.6667, 0.8333, 0.179], ["C", 0.5, 1.0, 0.179], ["C", 0.6667, 0.3333, 0.179], ["C", 0.8333, 0.6667, 0.179], ["C", 0.8333, 0.1667, 0.179], ["Si", 1.0, 0.5, 0.2205], ["Si", 0.1667, 0.8333, 0.2205], ["Si", 0.0, 0.0, 0.2205], ["Si", 0.1667, 0.3333, 0.2205], ["Si", 0.3333, 0.6667, 0.2205], ["Si", 0.3333, 0.1667, 0.2205], ["Si", 0.5, 0.5, 0.2205], ["Si", 0.6667, 0.8333, 0.2205], ["Si", 0.5, 1.0, 0.2205], ["Si", 0.6667, 0.3333, 0.2205], ["Si", 0.8333, 0.6667, 0.2205], ["Si", 0.8333, 0.1667, 0.2205], ["C", 0.1667, 0.6667, 0.2343], ["C", 0.3333, 0.0, 0.2343], ["C", 0.1667, 0.1667, 0.2343], ["C", 0.3333, 0.5, 0.2343], ["C", 0.5, 0.8333, 0.2343], ["C", 0.5, 0.3333, 0.2343], ["C", 0.6667, 0.6667, 0.2343], ["C", 0.8333, 0.0, 0.2343], ["C", 0.6667, 0.1667, 0.2343], ["C", 0.8333, 0.5, 0.2343], ["C", 0.0, 0.8333, 0.2343], ["C", 0.0, 0.3333, 0.2343], ["H", 0.1667, 0.6667, 0.2577], ["H", 0.3333, 0.0, 0.2577], ["H", 0.1667, 0.1667, 0.2577], ["H", 0.3333, 0.5, 0.2577], ["H", 0.5, 0.8333, 0.2577], ["H", 0.5, 0.3333, 0.2577], ["H", 0.6667, 0.6667, 0.2577], ["H", 0.8333, 0.0, 0.2577], ["H", 0.6667, 0.1667, 0.2577], ["H", 0.8333, 0.5, 0.2577], ["H", 0.0, 0.8333, 0.2577], ["H", 0.0, 0.3333, 0.2577], ["Sc", 0.827, 0.5084, 0.9353], ["O", 0.5125, 0.5103, 0.9649], ["O", 0.1544, 0.4764, 0.9128], ["O", 0.3282, 0.3932, 0.6917], ["Sc", 0.183, 0.0262, 0.7341], ["O", 0.486, 0.6367, 0.9072], ["O", 0.6933, 0.7085, 0.8558], ["La", 0.2098, 0.537, 0.671], ["O", 0.977, 0.3303, 0.6907], ["O", 0.7113, 0.6451, 0.6925], ["Sc", 0.7222, 0.095, 0.7965], ["O", 0.8265, 0.1497, 0.6367], ["O", 0.8228, 0.334, 0.9131], ["Sc", 0.8551, 0.6857, 0.8786], ["Sc", 0.8282, 0.9031, 0.8379], ["O", 0.9768, 0.534, 0.7884], ["O", 0.5898, 0.0432, 0.8941], ["La", 0.4677, 0.2505, 0.7904], ["O", 0.5776, 0.4529, 0.8177], ["O", 0.9141, 0.2172, 0.7735], ["O", 0.0407, 0.3383, 0.8403], ["La", 0.1365, 0.2575, 0.7962], ["O", 0.0077, 0.1773, 0.9179], ["O", 0.8281, 0.7171, 0.7979], ["O", 0.9918, 0.5012, 0.9634], ["O", 0.1153, 0.1869, 0.7322], ["O", 0.6763, 0.3363, 0.6353], ["O", 0.9928, 0.8631, 0.7482], ["O", 0.162, 0.8285, 0.8139], ["O", 0.834, 0.9859, 0.6937], ["La", 0.9518, 0.7666, 0.6726], ["O", 0.2817, 0.2171, 0.8348], ["O", 0.9364, 0.5881, 0.7199], ["O", 0.2743, 0.9706, 0.9067], ["O", 0.1661, 0.8301, 0.6386], ["La", 0.3592, 0.9896, 0.6707], ["O", 0.6442, 0.0627, 0.7561], ["O", 0.9888, 0.6799, 0.9106], ["O", 0.8152, 0.652, 0.6347], ["Sc", 0.8259, 0.3119, 0.661], ["La", 0.5267, 0.8134, 0.8689], ["Sc", 0.9821, 0.339, 0.9361], ["La", 0.072, 0.1632, 0.6733], ["O", 0.974, 0.9737, 0.6372], ["Sc", 0.2702, 0.4015, 0.7313], ["O", 0.3743, 0.4097, 0.7689], ["O", 0.3202, 0.6455, 0.9634], ["O", 0.8146, 0.8301, 0.9119], ["La", 0.2547, 0.9711, 0.8564], ["O", 0.9611, 0.0219, 0.8048], ["O", 0.2926, 0.7743, 0.8666], ["O", 0.6807, 0.2842, 0.6932], ["La", 0.491, 0.4597, 0.8649], ["O", 0.8611, 0.529, 0.8507], ["O", 0.8301, 0.0544, 0.8642], ["O", 0.9817, 0.0089, 0.9664], ["O", 0.1674, 0.345, 0.6365], ["La", 0.8206, 0.3319, 0.7346], ["O", 0.8383, 0.1787, 0.9653], ["Sc", 0.0391, 0.8913, 0.7933], ["O", 0.6677, 0.3423, 0.9633], ["Sc", 0.6528, 0.6673, 0.9344], ["La", 0.2277, 0.7172, 0.9236], ["O", 0.3872, 0.584, 0.8404], ["O", 0.2393, 0.5705, 0.7247], ["O", 0.6633, 0.8261, 0.9639], ["La", 0.0586, 0.9283, 0.9303], ["La", 0.6483, 0.8798, 0.6598], ["O", 0.3235, 0.1755, 0.9626], ["La", 0.757, 0.0094, 0.9271], ["O", 0.3489, 0.1728, 0.639], ["La", 0.3055, 0.4055, 0.9362], ["La", 0.4909, 0.1545, 0.9283], ["La", 0.7989, 0.2696, 0.8634], ["La", 0.8609, 0.0115, 0.7428], ["O", 0.9929, 0.4912, 0.6378], ["O", 0.0093, 0.9071, 0.8621], ["O", 0.5068, 0.0046, 0.9625], ["Sc", 0.7981, 0.5219, 0.8084], ["O", 0.3001, 0.9253, 0.7308], ["O", 0.163, 0.8306, 0.9636], ["O", 0.8237, 0.6638, 0.9633], ["O", 0.3237, 0.682, 0.7838], ["O", 0.6472, 0.7775, 0.7518], ["La", 0.5564, 0.4204, 0.6695], ["La", 0.1288, 0.6784, 0.7533], ["O", 0.1497, 0.9979, 0.69], ["O", 0.2226, 0.0861, 0.7772], ["La", 0.4663, 0.8358, 0.7389], ["O", 0.5056, 0.5291, 0.6344], ["O", 0.5209, 0.9964, 0.6356], ["La", 0.757, 0.6341, 0.7411], ["O", 0.687, 0.5248, 0.9066], ["O", 0.656, 0.2099, 0.8191], ["O", 0.6859, 0.4105, 0.7643], ["La", 0.168, 0.6059, 0.8283], ["O", 0.4674, 0.848, 0.6891], ["La", 0.527, 0.6453, 0.7979], ["O", 0.3261, 0.281, 0.8975], ["O", 0.3553, 0.6857, 0.6352], ["O", 0.6466, 0.8978, 0.8171], ["La", 0.0943, 0.1958, 0.8712]]}, "structure_after_r2scan": {"lattice_angstrom": [[9.228, 5.328, 0.0], [-9.228, 5.328, 0.0], [0.0, 0.0, 45.679]], "sites_fractional": [["Si", 0.997, 0.4963, 0.6019], ["Si", 0.1673, 0.8304, 0.6028], ["Si", 0.0013, 0.9945, 0.6007], ["Si", 0.1665, 0.3344, 0.6006], ["Si", 0.334, 0.6644, 0.6005], ["Si", 0.3366, 0.1672, 0.6027], ["Si", 0.4988, 0.5039, 0.5996], ["Si", 0.6687, 0.8336, 0.5896], ["Si", 0.5054, 0.0018, 0.6008], ["Si", 0.6678, 0.3354, 0.5998], ["Si", 0.8339, 0.666, 0.5998], ["Si", 0.834, 0.1658, 0.6004], ["C", 0.1661, 0.6644, 0.5879], ["C", 0.3348, 0.9987, 0.5881], ["C", 0.1677, 0.1656, 0.5879], ["C", 0.3324, 0.4995, 0.5857], ["C", 0.5002, 0.8326, 0.5857], ["C", 0.5001, 0.3352, 0.587], ["C", 0.6679, 0.6663, 0.5848], ["C", 0.8367, 0.0008, 0.5859], ["C", 0.6686, 0.1675, 0.5862], ["C", 0.8346, 0.5006, 0.5862], ["C", 0.0025, 0.8311, 0.5865], ["C", 0.9994, 0.3323, 0.5865], ["Si", 0.1657, 0.6655, 0.5459], ["Si", 0.3333, 0.0001, 0.546], ["Si", 0.1675, 0.1663, 0.5459], ["Si", 0.3322, 0.4991, 0.5449], ["Si", 0.4988, 0.833, 0.5438], ["Si", 0.499, 0.333, 0.5455], ["Si", 0.6669, 0.6656, 0.5434], ["Si", 0.835, 0.0013, 0.5438], ["Si", 0.6669, 0.1675, 0.5452], ["Si", 0.8344, 0.5002, 0.5452], ["Si", 0.0016, 0.8329, 0.5454], ["Si", 0.9997, 0.3338, 0.5453], ["C", 0.1667, 0.5, 0.5311], ["C", 0.3333, 0.8333, 0.5311], ["C", 0.1667, 1.0, 0.5311], ["C", 0.3333, 0.3333, 0.5311], ["C", 0.5, 0.6667, 0.5311], ["C", 0.5, 0.1667, 0.5311], ["C", 0.6667, 0.5, 0.5311], ["C", 0.8333, 0.8333, 0.5311], ["C", 0.6667, 1.0, 0.5311], ["C", 0.8333, 0.3333, 0.5311], ["C", 0.0, 0.6667, 0.5311], ["C", 0.0, 0.1667, 0.5311], ["Si", 0.1667, 0.5, 0.4897], ["Si", 0.3333, 0.8333, 0.4897], ["Si", 0.1667, 1.0, 0.4897], ["Si", 0.3333, 0.3333, 0.4897], ["Si", 0.5, 0.6667, 0.4897], ["Si", 0.5, 0.1667, 0.4897], ["Si", 0.6667, 0.5, 0.4897], ["Si", 0.8333, 0.8333, 0.4897], ["Si", 0.6667, 1.0, 0.4897], ["Si", 0.8333, 0.3333, 0.4897], ["Si", 0.0, 0.6667, 0.4897], ["Si", 0.0, 0.1667, 0.4897], ["C", 0.1667, 0.6667, 0.4759], ["C", 0.3333, 0.0, 0.4759], ["C", 0.1667, 0.1667, 0.4759], ["C", 0.3333, 0.5, 0.4759], ["C", 0.5, 0.8333, 0.4759], ["C", 0.5, 0.3333, 0.4759], ["C", 0.6667, 0.6667, 0.4759], ["C", 0.8333, 0.0, 0.4759], ["C", 0.6667, 0.1667, 0.4759], ["C", 0.8333, 0.5, 0.4759], ["C", 0.0, 0.8333, 0.4759], ["C", 0.0, 0.3333, 0.4759], ["Si", 0.1667, 0.6667, 0.4346], ["Si", 0.3333, 0.0, 0.4346], ["Si", 0.1667, 0.1667, 0.4346], ["Si", 0.3333, 0.5, 0.4346], ["Si", 0.5, 0.8333, 0.4346], ["Si", 0.5, 0.3333, 0.4346], ["Si", 0.6667, 0.6667, 0.4346], ["Si", 0.8333, 0.0, 0.4346], ["Si", 0.6667, 0.1667, 0.4346], ["Si", 0.8333, 0.5, 0.4346], ["Si", 0.0, 0.8333, 0.4346], ["Si", 0.0, 0.3333, 0.4346], ["C", 1.0, 0.5, 0.4209], ["C", 0.1667, 0.8333, 0.4209], ["C", 0.0, 0.0, 0.4209], ["C", 0.1667, 0.3333, 0.4209], ["C", 0.3333, 0.6667, 0.4209], ["C", 0.3333, 0.1667, 0.4209], ["C", 0.5, 0.5, 0.4209], ["C", 0.6667, 0.8333, 0.4209], ["C", 0.5, 1.0, 0.4209], ["C", 0.6667, 0.3333, 0.4209], ["C", 0.8333, 0.6667, 0.4209], ["C", 0.8333, 0.1667, 0.4209], ["Si", 1.0, 0.5, 0.3794], ["Si", 0.1667, 0.8333, 0.3794], ["Si", 0.0, 0.0, 0.3794], ["Si", 0.1667, 0.3333, 0.3794], ["Si", 0.3333, 0.6667, 0.3794], ["Si", 0.3333, 0.1667, 0.3794], ["Si", 0.5, 0.5, 0.3794], ["Si", 0.6667, 0.8333, 0.3794], ["Si", 0.5, 1.0, 0.3794], ["Si", 0.6667, 0.3333, 0.3794], ["Si", 0.8333, 0.6667, 0.3794], ["Si", 0.8333, 0.1667, 0.3794], ["C", 0.1667, 0.6667, 0.3656], ["C", 0.3333, 0.0, 0.3656], ["C", 0.1667, 0.1667, 0.3656], ["C", 0.3333, 0.5, 0.3656], ["C", 0.5, 0.8333, 0.3656], ["C", 0.5, 0.3333, 0.3656], ["C", 0.6667, 0.6667, 0.3656], ["C", 0.8333, 0.0, 0.3656], ["C", 0.6667, 0.1667, 0.3656], ["C", 0.8333, 0.5, 0.3656], ["C", 0.0, 0.8333, 0.3656], ["C", 0.0, 0.3333, 0.3656], ["H", 0.1667, 0.6667, 0.3422], ["H", 0.3333, 0.0, 0.3422], ["H", 0.1667, 0.1667, 0.3422], ["H", 0.3333, 0.5, 0.3422], ["H", 0.5, 0.8333, 0.3422], ["H", 0.5, 0.3333, 0.3422], ["H", 0.6667, 0.6667, 0.3422], ["H", 0.8333, 0.0, 0.3422], ["H", 0.6667, 0.1667, 0.3422], ["H", 0.8333, 0.5, 0.3422], ["H", 0.0, 0.8333, 0.3422], ["H", 0.0, 0.3333, 0.3422], ["Si", 0.9999, 0.505, 0.9992], ["Si", 0.1657, 0.8349, 0.9986], ["Si", 0.9921, 0.9986, 0.0008], ["Si", 0.1652, 0.3323, 0.0093], ["Si", 0.3294, 0.6642, 0.9983], ["Si", 0.3327, 0.1688, 0.9984], ["Si", 0.5065, 0.5019, 0.0006], ["Si", 0.6634, 0.8325, 0.9992], ["Si", 0.4992, 0.9999, 0.9977], ["Si", 0.6659, 0.3338, 0.9987], ["Si", 0.8322, 0.6684, 0.9991], ["Si", 0.8316, 0.1669, 0.0004], ["C", 0.1661, 0.6678, 0.0131], ["C", 0.333, 0.0019, 0.0124], ["C", 0.1646, 0.1649, 0.0141], ["C", 0.3349, 0.4998, 0.0135], ["C", 0.4962, 0.8314, 0.0125], ["C", 0.4996, 0.3328, 0.0135], ["C", 0.6679, 0.6692, 0.0141], ["C", 0.828, 0.9999, 0.0144], ["C", 0.6652, 0.1671, 0.0131], ["C", 0.8326, 0.501, 0.0131], ["C", 0.9989, 0.8339, 0.0134], ["C", 0.9994, 0.3366, 0.0138], ["Si", 0.1666, 0.6677, 0.0545], ["Si", 0.3339, 0.0005, 0.0541], ["Si", 0.1667, 0.1654, 0.056], ["Si", 0.3345, 0.5007, 0.0559], ["Si", 0.499, 0.8335, 0.0541], ["Si", 0.5005, 0.3327, 0.0547], ["Si", 0.6676, 0.6673, 0.055], ["Si", 0.831, 0.9989, 0.0551], ["Si", 0.6655, 0.166, 0.0544], ["Si", 0.8333, 0.5007, 0.0545], ["Si", 0.9993, 0.8326, 0.0546], ["Si", 0.9991, 0.334, 0.056], ["C", 0.1667, 0.5, 0.0688], ["C", 0.3333, 0.8333, 0.0688], ["C", 0.1667, 1.0, 0.0688], ["C", 0.3333, 0.3333, 0.0688], ["C", 0.5, 0.6667, 0.0688], ["C", 0.5, 0.1667, 0.0688], ["C", 0.6667, 0.5, 0.0688], ["C", 0.8333, 0.8333, 0.0688], ["C", 0.6667, 1.0, 0.0688], ["C", 0.8333, 0.3333, 0.0688], ["C", 0.0, 0.6667, 0.0688], ["C", 0.0, 0.1667, 0.0688], ["Si", 0.1667, 0.5, 0.1102], ["Si", 0.3333, 0.8333, 0.1102], ["Si", 0.1667, 1.0, 0.1102], ["Si", 0.3333, 0.3333, 0.1102], ["Si", 0.5, 0.6667, 0.1102], ["Si", 0.5, 0.1667, 0.1102], ["Si", 0.6667, 0.5, 0.1102], ["Si", 0.8333, 0.8333, 0.1102], ["Si", 0.6667, 1.0, 0.1102], ["Si", 0.8333, 0.3333, 0.1102], ["Si", 0.0, 0.6667, 0.1102], ["Si", 0.0, 0.1667, 0.1102], ["C", 0.1667, 0.6667, 0.124], ["C", 0.3333, 0.0, 0.124], ["C", 0.1667, 0.1667, 0.124], ["C", 0.3333, 0.5, 0.124], ["C", 0.5, 0.8333, 0.124], ["C", 0.5, 0.3333, 0.124], ["C", 0.6667, 0.6667, 0.124], ["C", 0.8333, 0.0, 0.124], ["C", 0.6667, 0.1667, 0.124], ["C", 0.8333, 0.5, 0.124], ["C", 0.0, 0.8333, 0.124], ["C", 0.0, 0.3333, 0.124], ["Si", 0.1667, 0.6667, 0.1654], ["Si", 0.3333, 0.0, 0.1654], ["Si", 0.1667, 0.1667, 0.1654], ["Si", 0.3333, 0.5, 0.1654], ["Si", 0.5, 0.8333, 0.1654], ["Si", 0.5, 0.3333, 0.1654], ["Si", 0.6667, 0.6667, 0.1654], ["Si", 0.8333, 0.0, 0.1654], ["Si", 0.6667, 0.1667, 0.1654], ["Si", 0.8333, 0.5, 0.1654], ["Si", 0.0, 0.8333, 0.1654], ["Si", 0.0, 0.3333, 0.1654], ["C", 1.0, 0.5, 0.179], ["C", 0.1667, 0.8333, 0.179], ["C", 0.0, 0.0, 0.179], ["C", 0.1667, 0.3333, 0.179], ["C", 0.3333, 0.6667, 0.179], ["C", 0.3333, 0.1667, 0.179], ["C", 0.5, 0.5, 0.179], ["C", 0.6667, 0.8333, 0.179], ["C", 0.5, 1.0, 0.179], ["C", 0.6667, 0.3333, 0.179], ["C", 0.8333, 0.6667, 0.179], ["C", 0.8333, 0.1667, 0.179], ["Si", 1.0, 0.5, 0.2205], ["Si", 0.1667, 0.8333, 0.2205], ["Si", 0.0, 0.0, 0.2205], ["Si", 0.1667, 0.3333, 0.2205], ["Si", 0.3333, 0.6667, 0.2205], ["Si", 0.3333, 0.1667, 0.2205], ["Si", 0.5, 0.5, 0.2205], ["Si", 0.6667, 0.8333, 0.2205], ["Si", 0.5, 1.0, 0.2205], ["Si", 0.6667, 0.3333, 0.2205], ["Si", 0.8333, 0.6667, 0.2205], ["Si", 0.8333, 0.1667, 0.2205], ["C", 0.1667, 0.6667, 0.2343], ["C", 0.3333, 0.0, 0.2343], ["C", 0.1667, 0.1667, 0.2343], ["C", 0.3333, 0.5, 0.2343], ["C", 0.5, 0.8333, 0.2343], ["C", 0.5, 0.3333, 0.2343], ["C", 0.6667, 0.6667, 0.2343], ["C", 0.8333, 0.0, 0.2343], ["C", 0.6667, 0.1667, 0.2343], ["C", 0.8333, 0.5, 0.2343], ["C", 0.0, 0.8333, 0.2343], ["C", 0.0, 0.3333, 0.2343], ["H", 0.1667, 0.6667, 0.2577], ["H", 0.3333, 0.0, 0.2577], ["H", 0.1667, 0.1667, 0.2577], ["H", 0.3333, 0.5, 0.2577], ["H", 0.5, 0.8333, 0.2577], ["H", 0.5, 0.3333, 0.2577], ["H", 0.6667, 0.6667, 0.2577], ["H", 0.8333, 0.0, 0.2577], ["H", 0.6667, 0.1667, 0.2577], ["H", 0.8333, 0.5, 0.2577], ["H", 0.0, 0.8333, 0.2577], ["H", 0.0, 0.3333, 0.2577], ["Sc", 0.8247, 0.5045, 0.9358], ["O", 0.5147, 0.5116, 0.9651], ["O", 0.1567, 0.4714, 0.9098], ["O", 0.3076, 0.3853, 0.6911], ["Sc", 0.1735, 0.0153, 0.7334], ["O", 0.4852, 0.6233, 0.9073], ["O", 0.7038, 0.7064, 0.8543], ["La", 0.1894, 0.5293, 0.6713], ["O", 0.9491, 0.3043, 0.6917], ["O", 0.6574, 0.6215, 0.6907], ["Sc", 0.7073, 0.0816, 0.7958], ["O", 0.8348, 0.1562, 0.636], ["O", 0.8232, 0.3287, 0.9123], ["Sc", 0.8605, 0.6705, 0.877], ["Sc", 0.8409, 0.9174, 0.8463], ["O", 0.9596, 0.4938, 0.7844], ["O", 0.5881, 0.0379, 0.8938], ["La", 0.4525, 0.2431, 0.791], ["O", 0.5761, 0.4474, 0.8175], ["O", 0.8956, 0.182, 0.7737], ["O", 0.0422, 0.3402, 0.8378], ["La", 0.1197, 0.2347, 0.7959], ["O", 0.0333, 0.1884, 0.9213], ["O", 0.8206, 0.6795, 0.7903], ["O", 0.9953, 0.5002, 0.9629], ["O", 0.1037, 0.1754, 0.7322], ["O", 0.6721, 0.3383, 0.6353], ["O", 0.9768, 0.8556, 0.7446], ["O", 0.137, 0.8057, 0.8131], ["O", 0.8376, 0.9321, 0.6898], ["La", 0.949, 0.7809, 0.6733], ["O", 0.2764, 0.2101, 0.8359], ["O", 0.9135, 0.5763, 0.7169], ["O", 0.2727, 0.967, 0.906], ["O", 0.1643, 0.8261, 0.6391], ["La", 0.3628, 0.9779, 0.6714], ["O", 0.6238, 0.0528, 0.7558], ["O", 0.9889, 0.6723, 0.9108], ["O", 0.8169, 0.6653, 0.6348], ["Sc", 0.8074, 0.2957, 0.6608], ["La", 0.5167, 0.804, 0.8702], ["Sc", 0.9855, 0.3431, 0.9347], ["La", 0.0636, 0.1579, 0.6717], ["O", 0.9854, 0.9781, 0.6358], ["Sc", 0.2543, 0.3897, 0.7316], ["O", 0.3623, 0.3961, 0.7686], ["O", 0.3138, 0.6346, 0.9634], ["O", 0.805, 0.8345, 0.9112], ["La", 0.2415, 0.9628, 0.8552], ["O", 0.958, 0.9983, 0.8101], ["O", 0.2883, 0.7697, 0.8655], ["O", 0.6474, 0.2528, 0.6925], ["La", 0.5052, 0.4616, 0.8662], ["O", 0.8587, 0.5179, 0.8489], ["O", 0.8589, 0.0803, 0.8703], ["O", 0.9827, 0.0056, 0.9663], ["O", 0.1665, 0.3449, 0.6361], ["La", 0.7945, 0.3074, 0.7346], ["O", 0.8486, 0.1857, 0.9653], ["Sc", 0.0173, 0.8686, 0.7915], ["O", 0.6667, 0.3401, 0.963], ["Sc", 0.6557, 0.6697, 0.9346], ["La", 0.2255, 0.7172, 0.9237], ["O", 0.39, 0.5795, 0.8412], ["O", 0.2115, 0.5516, 0.725], ["O", 0.6629, 0.8276, 0.9635], ["La", 0.0541, 0.9271, 0.9287], ["La", 0.6083, 0.7829, 0.6625], ["O", 0.3247, 0.1797, 0.9629], ["La", 0.7635, 0.0178, 0.9268], ["O", 0.349, 0.1719, 0.6385], ["La", 0.3091, 0.4037, 0.9371], ["La", 0.4865, 0.1527, 0.9275], ["La", 0.7975, 0.2653, 0.8622], ["La", 0.8464, 0.9965, 0.738], ["O", 0.9851, 0.482, 0.6381], ["O", 0.0064, 0.8923, 0.8668], ["O", 0.5047, 0.0039, 0.962], ["Sc", 0.7883, 0.4903, 0.8057], ["O", 0.2792, 0.901, 0.729], ["O", 0.1617, 0.8303, 0.9632], ["O", 0.8243, 0.6631, 0.9629], ["O", 0.3236, 0.6786, 0.7839], ["O", 0.6412, 0.7745, 0.7532], ["La", 0.5247, 0.3874, 0.6691], ["La", 0.0991, 0.6582, 0.7514], ["O", 0.1601, 0.006, 0.6889], ["O", 0.2082, 0.0659, 0.7771], ["La", 0.4464, 0.8179, 0.7413], ["O", 0.5108, 0.5335, 0.6346], ["O", 0.5188, 0.9917, 0.6359], ["La", 0.7325, 0.6152, 0.7388], ["O", 0.693, 0.5243, 0.9061], ["O", 0.662, 0.2191, 0.8168], ["O", 0.6645, 0.3908, 0.762], ["La", 0.1714, 0.6009, 0.8265], ["O", 0.4545, 0.8102, 0.6903], ["La", 0.5438, 0.6488, 0.8007], ["O", 0.3495, 0.288, 0.9], ["O", 0.3504, 0.6749, 0.6358], ["O", 0.6508, 0.9045, 0.8223], ["La", 0.1196, 0.2398, 0.8736]]}, "definitions": "The barrier for holes is the channel's valence edge less the insulator's, and that for electrons is the insulator's conduction edge less the channel's. By our own rule, the glass's valence edge passes over one filled level for every 20 anions, which in oxides usually puts it 0.2 to 0.7 eV under the highest, and with nitrogen can put it further. Its conduction edge passes over up to as many empty levels that are spread over fewer than ten atoms.", "run_times": ["r²SCAN and HSE06 on the channel's crystal (8 atoms): 8 s on 16 vCPUs (Intel Xeon).", "melt, quench and vibrations of the glass with PET-MAD, 6 runs (100 atoms): 1,691 to 1,967 s each on 4 vCPUs (AMD EPYC).", "r²SCAN relaxation of the glass in the DFT code, 6 runs (100 atoms): 163 to 811 s each on 16 vCPUs (AMD EPYC, Intel Xeon).", "levels of the glass in the DFT code, once with HSE06 and twice with dielectric-dependent PBE0, 6 runs (100 atoms): 260 to 1,423 s each on 16 vCPUs (AMD EPYC, Intel Xeon).", "melt and quench of the insulator on the channel with PET-MAD, 10 runs (270 atoms): 634 to 1,962 s each on 16 vCPUs (AMD EPYC, Intel Xeon).", "r²SCAN relaxation of the stack in the DFT code, 10 runs (366 atoms): 245 to 580 s each on 16 vCPUs (AMD EPYC, Intel Xeon)."]}